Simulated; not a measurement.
{"formula": "La3In5", "space_group": "Cmcm", "property": "surface energy and work function", "of": {"face": "(1 1 1)", "termination": "In, with In at 0.16 Å and La at 0.36 Å beneath it as cut"}, "method": {"name": "r²SCAN on a slab", "program": "dft", "known_error": "In our r²SCAN tests, work functions were 0.2 eV too low on average and up to 0.7 (37 faces of 16 crystals), and five elements' mean surface energies within 21% of measurement; compounds' are untested."}, "notes": ["The surface stress is rough: in our test on one face of a metal, it went from 0.8 to 1.9 N/m with the mesh and the thickness.", "The cut breaks 16.6 La–In (3.35 to 3.65 Å) and 10.7 In–In (3.02 to 3.45 Å) bonds per nm², for the two new faces together.", "The slab is bare and stoichiometric. A learned potential (PET-OMat) chose its cut and starting positions, from which r²SCAN relaxed it. A reconstruction may have been missed, and no other thickness was tried."], "values": {"surface_energy_J_per_m2": 0.88, "work_function_eV": 3.76, "tensile_surface_stress_averaged_over_directions_N_per_m": 0.5, "outer_atoms_move_out_from_slab_middle_A": {"In": -0.21}}, "structure": {"cell": {"a": 10.422, "b": 8.487, "c": 10.71}, "sites": [["La", "4c", 0, 0.1369, 0.25], ["La", "8e", 0.2968, 0, 0], ["In", "4c", 0, 0.5195, 0.25], ["In", "8f", 0, 0.1919, 0.5538], ["In", "8g", 0.2069, 0.7896, 0.25]], "relaxed_in": "r²SCAN", "starting_structure": "a calculated one from the Open Quantum Materials Database", "slab": {"atoms": 32, "thickness_A": 11.2, "surface_cell": {"a": 6.72, "b": 12.64, "gamma": 83.8}}}, "ground_state": {"method": "r²SCAN", "program": "dft", "energy_above_hull_meV_per_atom": 0, "magnetic_order": "none"}, "notes_on_the_results": {"notes": ["Another cut of this face gives 0.84 J/m²."]}, "run_times": {"this_property": ["The learned potential PET-OMat, first guess at the structure, which DFT may not use (16 atoms): 7 s on 4 vCPUs (Intel Xeon).", "The learned potential PET-OMat, screening and relaxations of candidate slabs, 3 runs (at most 112 atoms): from 37 s (1 face) to 5.0 min (14 faces) on 16 vCPUs (AMD EPYC), summing to 6.7 min.", "r²SCAN relaxation in a fixed cell, 6 runs (cell with vacuum): from 30 s (16 atoms, 36 k-points, 5 steps) to 2.4 min (32 atoms, 20 k-points, 6 steps) on 16 vCPUs (AMD EPYC), summing to 7.8 min.", "r²SCAN single point, 10 runs: from 27 s (16 atoms, 567 k-points) to 92 s (32 atoms, 42 k-points, cell with vacuum) on 16 vCPUs (AMD EPYC), summing to 10 min.", "Together these used 6.6 vCPU-hours.", "These runs were for 6 cuts of its faces together."]}}